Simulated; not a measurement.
{"formula": "AlAsSe3", "space_group": "C2/m", "property": "band gap under pressure", "method": {"name": "r²SCAN+rVV10, from cells of slightly less and more volume with the shape and atoms relaxed, at 0 K", "program": "dft", "known_error": "In our tests of r²SCAN on nine mostly stiff crystals without moments, the gap's dE/d ln V was on average 1.0 eV from the measured one and its dE/dP 7 meV per GPa, though a soft crystal's error per GPa can be many times that."}, "notes": ["Its molecules, chains or layers are only weakly bound to one another, so the modulus, and any slope per GPa, is rough."], "caution": "The crystal's structure or ground state is in some doubt; see the notes after the results.", "values": {"gap_slope_with_pressure_meV_per_GPa": 60.3, "gap_slope_with_log_volume_eV": -1.05, "least_direct_gap_slope_with_log_volume_eV": -1.05, "hydrostatic_bulk_modulus_GPa": 17.3}, "structure": {"cell": {"a": 17.169, "b": 3.52, "c": 10.096, "beta": 119.74}, "sites": [["Al", "4i", 0.1634, 0, 0.4056], ["As", "4i", 0.4473, 0, 0.2508], ["Se", "4i", 0.1409, 0, 0.9237], ["Se", "4i", 0.3017, 0, 0.3954], ["Se", "4i", 0.4249, 0, 0.7931]], "relaxed_in": "r²SCAN+rVV10", "starting_structure": "a calculated one from the Alexandria database"}, "ground_state": {"method": "r²SCAN+rVV10", "program": "dft", "energy_above_hull_meV_per_atom": 82, "band_gap_eV": 1.03, "magnetic_order": "none"}, "notes_on_the_results": {"notes": ["With 2% less and more volume (steps of 0.02 in ln V), and the shape and atoms relaxed, the pressure changes by +0.38 and −0.31 GPa, which is a bulk modulus of 17.3 GPa. Each 1% of volume changes a by 0.22%, b by 0.09% and c by 0.76%, and the angles too.", "The r²SCAN+rVV10 gap changes by +23 meV when squeezed and by −18 meV when stretched, so dE/d ln V is −1.05 eV and dE/dP is 60.3 meV per GPa.", "The gap stays direct, so the least direct gap has nearly the same slope.", "The remaining notes are on the crystal's structure and ground state.", "At its size, the gap in r²SCAN+rVV10 is typically 20 to 40% too narrow, by our tests, and can be under half the real one."]}, "run_times": {"this_property": ["r²SCAN+rVV10 relaxation in a fixed cell, 9 runs (10 atoms, 144 k-points): from 14 s (3 steps) to 28 s (6 steps) on 16 vCPUs (AMD EPYC), summing to 2.9 min.", "r²SCAN+rVV10 single point with band energies, 3 runs (10 atoms, 40 k-points, bands at 60 k-points): 7 to 8 s each on 16 vCPUs (AMD EPYC), summing to 23 s.", "Together these used 52 vCPU-minutes."]}}